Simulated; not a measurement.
{"formula": "CrV2O7", "space_group": "Pa-3", "property": "magnetic ground state among collinear orders", "method": {"name": "r²SCAN+U (U = 1 eV on Cr and 1 eV on V)", "program": "dft", "known_error": "On oxides and halides with a U in our tests, it told rightly whether a magnet has a net moment or is an antiferromagnet in 158 of 184, missed measured ordered moments by 0.3 μB on average, and gave an order to 10 of 11 that really have none. Its competing phases and elements may have used any of our builds. Put on one zero, their energies agreed within 0.13 meV per atom in nine of ten, but about one magnetic run in fifty ended in another state."}, "notes": ["The moments are spins alone, and a site's is that within a sphere whose radius is about 0.4 of its atom's shortest bond.", "A label such as O2 counts that element's sites, in the structure's order."], "caution": "Some of these results are doubtful; see the notes after them.", "values": {"magnetic_order": "ferromagnetic", "kind_of_order_is_decided_in_this_method": true, "net_moment_μB_per_formula_unit": 2.0, "magnetisation_T": 0.16, "site_moments_μB": {"Cr": 1.68, "V": 0.07, "O2": -0.03}, "list_of_orders": [{"order": "parallel spins", "energy_meV_per_magnetic_atom": 0}, {"order": "spins opposed in 1/4 of the Cr–Cr pairs at 5.95 Å", "energy_meV_per_magnetic_atom": 7.2}, {"order": "spins opposed in 1/3 of the Cr–Cr pairs at 5.95 Å", "energy_meV_per_magnetic_atom": 9.8}, {"order": "spins opposed in half of the Cr–Cr pairs at 5.95 Å", "energy_meV_per_magnetic_atom": 14.7}]}, "structure": {"cell": {"a": 8.408}, "sites": [["Cr", "4a", 0, 0, 0], ["V", "8c", 0.3786, 0.3786, 0.3786], ["O", "4b", 0.5, 0.5, 0.5], ["O", "24d", 0.0647, 0.6872, 0.396]], "relaxed_in": "r²SCAN+U (U = 1 eV on Cr and 1 eV on V)", "starting_structure": "a calculated one from the Materials Project"}, "ground_state": {"method": "r²SCAN+U", "program": "dft", "energy_above_hull_meV_per_atom": 62}, "notes_on_the_results": {"notes": ["By their coarse meshes of k-points, the list's energies can be several meV off.", "This is the lowest state found from nine collinear starts. The list's distances and energies, per Cr, are from rougher runs with fewer k-points, on the structure relaxed from parallel spins. With the two compared states relaxed and with the full k-points, the best other state of short period (spins opposed in 2/3 of the pairs at 5.95 Å) lies 12.4 meV per Cr higher. An order that turns over less often, as with two layers up and two down, or unevenly, as with one spin in four, lies closer to parallel spins, at +7.2 meV per Cr with the full k-points, but isn't counted as the best other state. At least one more order whose period is longer than the shortest in its direction lies closer too, and isn't counted either. The list leaves out further states, from +21 up.", "The electrons with a U may settle in several states, and this is the lowest that a search found in this cell.", "In our tests on oxides of tetravalent or pentavalent Cr, so narrow a gap in r²SCAN with a U was typically a quarter of HSE06's. So it may be several times too narrow, though the only one that we could set against measurement was too wide."]}}